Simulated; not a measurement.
{"formula": "Sr3CaTi4O12", "space_group": "C2", "property": "Seebeck coefficient against doping and temperature", "of": {"carriers": "electrons"}, "method": {"name": "Boltzmann equation at a constant relaxation time, on r²SCAN's bands with spin–orbit coupling", "program": "The DFT code and BoltzTraP2 26.3.1", "known_error": "In our only tests with gaps over 1 eV in r²SCAN, on three oxides and TiCoSb, whose gaps reach 2.2 eV, it fell short of all 14 measured coefficients, typically by a third. Our checks add no k-points between the lines that a note describes, so a value can occasionally be off by several times what they show, above all where many bands cross near an edge, as in a supercell."}, "notes": ["Each mass is that of one parabolic band with as many electrons and the same conductivity or Seebeck coefficient.", "The values without an axis are for grains of all orientations side by side. In so low a symmetry the axes are the conductivity's principal ones, which are found anew at each doping and temperature.", "While one sign of carrier conducts, the coefficient depends on how the relaxation time changes with energy, and not on its length. The second set of values has scattering in proportion to the density of states, which in doped crystals missed measurements by more, nearly always falling short, and sometimes had the wrong sign.", "Doping only moves the Fermi level in the static crystal's bands, which is crude at 10²¹ per cm³. Phonon drag and polarons are left out, and whether the crystal can be so doped or so heated isn't calculated.", "The remaining notes are on the crystal's structure and ground state.", "The gap in r²SCAN is typically 20 to 30% too narrow, by our tests."], "caution": "Some of these results are doubtful; see the notes after them.", "structure": {"cell": {"a": 9.505, "b": 5.522, "c": 9.495, "beta": 109.28}, "sites": [["Sr", "2a", 0, 0, 0], ["Sr", "4c", 0.2499, 1.0025, 0.7498], ["Ca", "2b", 0, 0.4925, 0.5], ["Ti", "4c", 0.1251, 0.4971, 0.873], ["Ti", "4c", 0.1259, 0.9956, 0.3763], ["O", "2a", 0, 0.4681, 0], ["O", "2b", 0, 0.9411, 0.5], ["O", "4c", 0.0133, 0.2571, 0.7363], ["O", "4c", 0.0134, 0.7553, 0.2415], ["O", "4c", 0.2271, 0.2718, 0.5088], ["O", "4c", 0.2398, 0.761, 0.0085], ["O", "4c", 0.25, 0.5491, 0.7489]], "relaxed_in": "r²SCAN", "starting_structure": "a calculated one from the Materials Project"}, "values": {"net_doping_per_cm3": [1e+18, 1e+19, 1e+20, 1e+21], "seebeck_coefficient_microvolt_per_K": {"300 K": [-604, -408, -227, -94], "600 K": [-721, -523, -328, -149], "900 K": [-770, -572, -374, -183]}, "seebeck_coefficient_with_scattering_by_density_of_states_microvolt_per_K": {"300 K": [-494, -301, -136, -59], "600 K": [-632, -434, -247, -108], "900 K": [-706, -508, -314, -146]}, "seebeck_coefficient_by_axis_microvolt_per_K": {"best conducting": {"300 K": [-589, -393, -212, -83], "600 K": [-703, -505, -310, -136], "900 K": [-755, -556, -360, -172]}, "second": {"300 K": [-621, -425, -244, -101], "600 K": [-735, -537, -341, -159], "900 K": [-783, -584, -386, -192]}, "third": {"300 K": [-620, -424, -244, -103], "600 K": [-737, -539, -343, -156], "900 K": [-779, -581, -383, -188]}}, "conductivity_over_relaxation_time_1e18_per_ohm_m_s": {"300 K": [0.032, 0.32, 3.2, 31], "600 K": [0.031, 0.31, 3.1, 30], "900 K": [0.029, 0.29, 2.9, 28]}, "conductivity_over_relaxation_time_by_axis_1e18_per_ohm_m_s": {"best conducting": {"300 K": [0.051, 0.51, 4.9, 40], "600 K": [0.043, 0.43, 4.2, 37], "900 K": [0.037, 0.37, 3.7, 34]}, "second": {"300 K": [0.023, 0.23, 2.4, 27], "600 K": [0.025, 0.25, 2.6, 27], "900 K": [0.026, 0.26, 2.6, 26]}, "third": {"300 K": [0.023, 0.23, 2.4, 27], "600 K": [0.025, 0.25, 2.6, 26], "900 K": [0.025, 0.25, 2.5, 25]}}, "fermi_level_above_the_conduction_band_bottom_eV": {"300 K": [-0.1, -0.04, 0.03, 0.15], "600 K": [-0.28, -0.16, -0.03, 0.12], "900 K": [-0.48, -0.3, -0.12, 0.09]}, "conductivity_mass_in_electron_masses": {"300 K": [0.88, 0.88, 0.88, 0.9], "600 K": [0.91, 0.91, 0.91, 0.94], "900 K": [0.96, 0.96, 0.96, 1.0]}, "seebeck_mass_in_electron_masses": {"300 K": [2.4, 2.4, 2.6, 3.3], "600 K": [2.9, 2.9, 2.9, 3.0], "900 K": [2.8, 2.8, 2.8, 2.8]}, "highest_power_factor_over_relaxation_time_1e10_W_per_m_K2_s": {"300 K": 28, "600 K": 66, "900 K": 95}, "doping_at_that_power_factor_per_cm3": {"300 K": 8e+20, "600 K": 1e+21, "900 K": 1e+21}, "seebeck_coefficient_at_that_power_factor_microvolt_per_K": {"300 K": -106, "600 K": -152, "900 K": -183}, "gap_of_these_bands_eV": 2.52}, "ground_state": {"method": "r²SCAN", "program": "dft", "energy_above_hull_meV_per_atom": 10, "magnetic_order": "none"}, "notes_on_the_results": {"notes": ["The bands have a gap of 2.52 eV, against a gap of 2.52 eV without spin–orbit coupling.", "Within 0.3 eV of their bottom, the conduction bands have minima at Γ (one valley), at Γ (one valley, 0.05 eV higher) and at Γ (one valley, 0.10 eV higher).", "The sums count the calculated bands' states within 1.2 eV of the band edges, with BoltzTraP2's limit on the Fermi function's argument (fd._FD_XMAX) set to 60. For the second set, our script finds the mean squared velocity at each energy in bins of 0.005 meV, on up to eight randomly shifted k-meshes.", "BoltzTraP2 interpolated the bands from 1,090 k-points that symmetry leaves distinct, and misses further points near the edges by about 1 meV. The crystal's lattice planes lie up to 9.0 Å apart, so each k-point near a band edge was put on a line of 12 across the zone, at right angles to those planes. As a check, the sums were repeated with lines of half as many, and with a Fourier series that is smoother from one line to the next, each time with other random shifts. That changes the given tables of Seebeck coefficients and conductivities by 3% or less, with a coefficient's size taken as at least 86 μV/K and at most 500.", "The highest power factor is sought among the dopings of 10¹⁷ to 10²¹ per cm³ that give the coefficient the carriers' own sign, and leave the Fermi level within 0.5 eV of the gap. At 900 K it is still rising at one of those limits."]}, "run_times": {"this_property": ["r²SCAN+SOC single point with band energies, 4 runs (20 atoms, 48 k-points): from 62 s (bands at 57 k-points) to 3.0 min (bands at 145 k-points) on 16 vCPUs (Intel Xeon), summing to 7.2 min.", "r²SCAN+SOC single point with band energies, 3 runs (20 atoms, 48 k-points, bands at 239 k-points): 3.7 to 8.6 min each on 16 vCPUs (Intel Xeon), summing to 18 min.", "BoltzTraP2, band interpolation and Boltzmann transport, 3 runs (20 atoms, 40 bands): from 36 s to 73 s (both of those: 1,090 irreducible k-points) on 4 vCPUs, summing to 2.9 min.", "BoltzTraP2, band interpolation and search for valleys (20 atoms, 40 bands, 379 irreducible k-points): 7 s on 4 vCPUs (AMD EPYC).", "Together these used 6.8 vCPU-hours."]}}